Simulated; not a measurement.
{"formula": "La2NiPt4Sb3", "space_group": "P-4m2", "property": "Mössbauer parameters", "of": {"nucleus": "121Sb"}, "method": {"name": "r²SCAN", "program": "dft", "known_error": "These runs use the DFT code's usual PAW data, as the ground state did."}, "notes": ["The parameters are for atoms at rest. Velocities are for the γ ray of 37.13 keV. The coupling is eQVzz, for the ground level's tabulated quadrupole moment Q of −543 mb (Stone, IAEA, INDC(NDS)-0833, 2021). A site's number counts its element's sites in the structure's order.", "The hyperfine field rests on the calculated magnetic order, leaves out its orbital and dipolar parts, and isn't given as a value. At Sb in Pd₂MnSb it was 15% too large (Phys. Rev. C 13, OSTI 7362589).", "Spin–orbit coupling is left out, which can move the gradients at and beside Pt and Sb. In our tests it moved some heavy elements' by next to nothing, and Bi's in Bi₂Se₃ by over half.", "The gradients are those of the magnetic state, whose order, uneven filling of the orbitals or slight distortion can give a site a gradient or an asymmetry that the structure's symmetry forbids.", "A range runs over a site's atoms, which the magnetic state makes differ.", "The remaining notes are on the crystal's structure and ground state.", "r²SCAN can give a metal moments that are too large, or that the real one lacks, and can choose the wrong order."], "caution": "Some of these results are doubtful; see the notes after them.", "structure": {"cell": {"a": 4.561, "c": 10.395}, "sites": [["La", "2g", 0, 0.5, 0.2488], ["Ni", "1a", 0, 0, 0], ["Pt", "1c", 0.5, 0.5, 0.5], ["Pt", "1d", 0, 0, 0.5], ["Pt", "2g", 0, 0.5, 0.8833], ["Sb", "1b", 0.5, 0.5, 0], ["Sb", "2g", 0, 0.5, 0.6339]], "relaxed_in": "r²SCAN", "starting_structure": "a calculated one from the Alexandria database"}, "values": {"sites": {"Sb1": {"isomer_shift_mm_per_s": 2.12, "quadrupole_coupling_mm_per_s": 0.97, "Vzz_1e21_V_per_m2": -2.22, "asymmetry": 0.5, "Vzz_axis": "along c", "contact_hyperfine_field_T": null}, "Sb2": {"isomer_shift_mm_per_s": 2.24, "quadrupole_coupling_mm_per_s": {"from": 0.68, "to": 1.22}, "Vzz_1e21_V_per_m2": {"from": -2.77, "to": -1.56}, "asymmetry": {"from": 0.08, "to": 0.23}, "Vzz_axis": "at right angles to c", "contact_hyperfine_field_T": null}}, "mean_isomer_shift_mm_per_s": 2.2}, "ground_state": {"method": "r²SCAN", "program": "dft", "energy_above_hull_meV_per_atom": 52, "magnetic_order": "ferromagnetic", "kind_of_order_is_decided_in_this_method": false}, "notes_on_the_results": {"notes": ["At Sb1, a coarser mesh of k-points changes the quadrupole coupling by 0.05 mm/s.", "At Sb1 the calculation gives a contact hyperfine field of +1.0 T, counted as positive along the crystal's net spin moment.", "At Sb2, a coarser mesh of k-points changes the quadrupole coupling by 0.16 mm/s.", "At Sb2 the calculation gives a contact hyperfine field of −1.3 to +1.0 T, counted as positive along the crystal's net spin moment.", "The isomer shift is against InSb, from the density at the nucleus by a straight line that is fitted to the measured shifts of 16 sites. How well it ranks similar crystals hasn't been tested.", "The remaining notes are on the crystal's structure and ground state.", "The magnetic order is undecided, since the lowest states are too close to rank with confidence.", "A distortion to a lower symmetry strains the crystal by up to 0.4% and shifts atoms by up to 0.05 Å, which is averaged out in the structure that is given."]}, "run_times": {"this_property": ["r²SCAN single point with electric field gradients (40 atoms, 126 k-points, spin-polarised): 13 min on 16 vCPUs (Intel Xeon).", "r²SCAN single point with electric field gradients on a coarser k-mesh as a check (40 atoms, 64 k-points, spin-polarised): 9.5 min on 16 vCPUs (Intel Xeon).", "Together these used 6.0 vCPU-hours."]}}